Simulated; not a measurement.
{"formula": "RbCaF3", "space_group": "Pm-3m", "property": "the elastic constants, and the bulk, shear and Young's moduli, in a hybrid", "method": {"name": "small strains in a hybrid, starting from the crystal as relaxed in HSEsol", "program": "dft", "run_in": "HSEsol", "as_run": ["The DFT code strained the relaxed crystal in HSEsol. Its stresses are corrected for a coarse k-mesh by runs of r²SCAN."], "in_general": "The crystal is strained slightly along each independent direction, in the hybrid that relaxed it and its own magnetic order. Each cell's atoms are relaxed on a coarse k-mesh, and r²SCAN's change of stress on a fine one corrects for that, except in a magnetic or correlated insulator, or where a strain nearly closes r²SCAN's gap. The moduli are Hill's means at 0 K. The DFT code relaxes the crystal and each strained cell's atoms, and gives the stresses. Our own scripts combine them and fit the constants."}, "notes": ["The DFT code strained the relaxed crystal in HSEsol. Its stresses are corrected for a coarse k-mesh by runs of r²SCAN."], "values": {"bulk_modulus_in_GPa": 55, "shear_modulus_in_GPa": 30, "Young's_modulus_in_GPa": 75}, "structure": {"cell": {"a": 4.421}, "sites": [["Rb", "1a", 0, 0, 0], ["Ca", "1b", 0.5, 0.5, 0.5], ["F", "3c", 0, 0.5, 0.5]], "relaxed_in": "HSEsol", "starting_structure": "a measured one from the Crystallography Open Database"}, "notes_on_the_results": {"notes": ["Elastic constants in GPa (atoms relaxed under strains of about 1%): C₁₁ = 121, C₁₂ = 22.1, C₄₄ = 20.7.", "A polycrystal, by Hill's mean: bulk modulus 55.2 GPa, shear modulus 29.6 GPa, Young's modulus 75.4 GPa, Poisson's ratio 0.27.", "Held at the hybrid's lattice and not its own, and with its atoms relaxed, r²SCAN gives a bulk modulus of 60.3 GPa and a shear modulus of 31.0 GPa."]}, "run_times": {"this_calculation": ["r²SCAN relaxation in a fixed cell for the elastic constants, 3 runs (5 atoms, 256 k-points, 1 step): 5 to 7 s each on 4 vCPUs (Intel Xeon), summing to 18 s.", "HSEsol relaxation in a fixed cell for the elastic constants, 2 runs (5 atoms, 32 k-points, 1 step): 4 s each on 16 vCPUs (AMD EPYC).", "r²SCAN single point for the elastic constants, 4 runs (5 atoms): from 4 s (32 k-points) to 5 s (256 k-points) on 4 vCPUs (Intel Xeon), summing to 18 s.", "Together these used 4.5 vCPU-minutes."]}}